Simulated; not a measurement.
{"formula": "Mg8Cu2Au", "space_group": "C2/m", "property": "electric field gradients and quadrupole couplings", "method": {"name": "r²SCAN", "program": "dft", "known_error": "These runs use's own PAW data, which differ from the ground state's."}, "notes": ["The gradients are for atoms at rest. Vzz is the tensor's principal value of largest size. A coupling is the size of eQVzz/h, for the isotope's tabulated quadrupole moment Q (Stone, IAEA, INDC(NDS)-0833, 2021). A site's number counts its element's sites in the structure's order.", "Spin–orbit coupling is left out, which can move the gradients at and beside Au. In our tests it moved some heavy elements' by next to nothing, and Bi's in Bi₂Se₃ by over half."], "caution": "Some of these results are doubtful; see the notes after them.", "structure": {"cell": {"a": 15.239, "b": 4.515, "c": 6.549, "beta": 112.79}, "sites": [["Mg", "4i", 0.1027, 0, 0.452], ["Mg", "4i", 0.1709, 0, 0.9412], ["Mg", "4i", 0.3107, 0, 0.7229], ["Mg", "4i", 0.4751, 0, 0.2305], ["Cu", "4i", 0.3197, 0, 0.3239], ["Au", "2a", 0, 0, 0]], "relaxed_in": "r²SCAN", "starting_structure": "a calculated one from the Alexandria database"}, "values": {"sites": {"Mg1": {"Vzz_1e21_V_per_m2": 2.13, "asymmetry": 0.17, "isotope": "25Mg", "quadrupole_coupling_size_MHz": 10.3, "highest_NQR_line_MHz": 3.06}, "Mg2": {"Vzz_1e21_V_per_m2": 0.23, "asymmetry": 0.34, "isotope": "25Mg", "quadrupole_coupling_size_MHz": 1.11, "highest_NQR_line_MHz": 0.325}, "Mg3": {"Vzz_1e21_V_per_m2": -0.84, "asymmetry": 0.61, "isotope": "25Mg", "quadrupole_coupling_size_MHz": 4.03, "highest_NQR_line_MHz": 1.14}, "Mg4": {"Vzz_1e21_V_per_m2": 0.84, "asymmetry": 0.12, "isotope": "25Mg", "quadrupole_coupling_size_MHz": 4.04, "highest_NQR_line_MHz": 1.21}, "Cu": {"Vzz_1e21_V_per_m2": -1.06, "asymmetry": 0.86, "isotope": "63Cu", "quadrupole_coupling_size_MHz": 5.62, "highest_NQR_line_MHz": 3.14}, "Au": {"Vzz_1e21_V_per_m2": -7.7, "asymmetry": 0.85, "Vzz_axis": "along c", "isotope": "197Au", "quadrupole_coupling_size_MHz": 102, "highest_NQR_line_MHz": 56.7}}}, "ground_state": {"method": "r²SCAN", "program": "dft", "energy_above_hull_meV_per_atom": 58, "magnetic_order": "none"}, "notes_on_the_results": {"notes": ["At Au, a coarser mesh of k-points changes the gradient by 10%.", "By Löwdin's projections in the DFT code, Au's d orbitals hold 9.83 electrons, and dxy + dx²−y² − (dxz + dyz)/2 − dz² is +0.01, with z along the axis of Vzz. These counts move charge from anions to cations, so they compare only between sites with like neighbours, and to about 0.03 electron. A positive imbalance makes Vzz more positive, but uneven p orbitals, which aren't counted, often outweigh it.", "The gradient at Au is less sure than the known error says. Those of linear gold(I) were 11 to 38% too small, and those of square-planar gold(III) up to 1.9 mm/s off, most of all where the measured one is near zero.", "At Mg1, Mg2, Mg3, Mg4 and Cu, a coarser mesh of k-points may change the gradient by up to a quarter, or by 0.04 × 10²¹ V/m² where it is small.", "Where the asymmetry is near 1, Vzz's sign and axis say little."]}, "run_times": {"this_property": ["r²SCAN single point with electric field gradients (11 atoms, 960 k-points): 98 s on 4 vCPUs (Intel Xeon).", "r²SCAN single point with electric field gradients on a coarser k-mesh as a check (11 atoms, 480 k-points): 83 s on 4 vCPUs (Intel Xeon).", "r²SCAN single point (11 atoms, 480 k-points): 19 s on 16 vCPUs (AMD EPYC).", "Together these used 17 vCPU-minutes."]}}